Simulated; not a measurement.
{"formula": "NpI3Br", "space_group": "Cmcm", "property": "magnetic ordering temperature, exchange couplings and magnons", "method": {"name": "r²SCAN+rVV10 fit to collinear orders' energies, with a classical Monte Carlo", "program": "The DFT code and UppASD 6.0.2", "known_error": "Our tests had too few crystals with such spins to give its error."}, "notes": ["These values belong to the calculated collinear order, which may well not be the real one, and another order would have others.", "The couplings are from the energies of collinear orders, with the relaxed crystal held. 12 runs were made, in cells of up to 20 atoms. The k-meshes have 12 to 24 points. The order's distortion, which is averaged out of the structure, is left out of these runs too. It lowers the calculated order, so the model can understate that order's stability and its ordering temperature.", "The Curie–Weiss temperature is much rougher than an ordering temperature, and can have the wrong sign where couplings compete.", "With the same couplings, quantum spins S would have mean-field and Curie–Weiss temperatures (S + 1)/S times as large as these classical ones.", "The remaining notes are on the crystal's structure and ground state.", "A partly filled 5f shell has several states in r²SCAN, and a calculation can end in one that is up to 0.1 eV per atom above the lowest, with another gap and another ranking of the magnetic orders.", "The ground state's moments on neptunium are the spins alone, without the orbital moments that spin–orbit coupling brings. The real moments on neptunium, and their order, may be quite different, or they may vanish.", "r²SCAN puts the filled 5f levels of neptunium too high and the empty ones too low, so the real gap may be much wider than r²SCAN's, as it was by 1.5 to 2 eV in our tests of three dioxides.", "The ground state leaves out spin–orbit coupling, which may narrow its gap.", "r²SCAN+rVV10 can choose the wrong magnetic order, or give one to a crystal that really has none."], "caution": "Some of these results are doubtful; see the notes after them.", "values": {"neel_temperature_K": null}, "structure": {"cell": {"a": 4.418, "b": 17.664, "c": 10.995}, "sites": [["Np", "4c", 0, 0.1182, 0.25], ["I", "4c", 0, 0.9541, 0.25], ["I", "8f", 0, 0.3822, 0.5561], ["Br", "4c", 0, 0.2681, 0.25]], "relaxed_in": "r²SCAN+rVV10", "starting_structure": "a calculated one from the Alexandria database"}, "ground_state": {"method": "r²SCAN+rVV10", "program": "dft", "energy_above_hull_meV_per_atom": 94, "magnetic_order": "antiferromagnetic", "kind_of_order_is_decided_in_this_method": false}, "notes_on_the_results": {"notes": ["The fit is too poor for any of the figures below to be given as a value. Such a misfit comes from couplings of more than two spins, from orbitals that are filled differently in different orders, or from longer couplings than could be fitted.", "They are fitted to E = −Σ J e·e over pairs of unit vectors, so a positive J favours parallel spins. There are 4 couplings, out to 8.2 Å, which take in those of longer bonds. Of the couplings, 3 are too small to tell from none, and taken as none. The model lacks a coupling between spins two steps apart along a row of neighbours, at 8.8 Å, which no order in a merely doubled cell can show. The fit misses the energies by 96 meV per spin, where those energies span 310 meV per spin. The spins are Np 3.0 μB, by the orders' net moments. Spin–orbit coupling is left out, and the functional describes the f moments of Np badly, so what follows may be far from the truth.", "The chief couplings in meV, each with the first atom's number of such neighbours and how their spins lie: Np–Np −27.5 (2 at 4.42 Å, opposed).", "All of one atom's couplings add up to: Np +55.1 meV. In such a sum each counts as positive where it favours this order. In the model, parallel spins lie 55 meV per spin above this order, with the structure held.", "In the model this order is stable against every small turn, so no spiral, canting or other order lies lower.", "In a classical Monte Carlo (UppASD) it orders at 5.8 K, against 213 K in mean field. Its couplings of over a twentieth of the strongest join the spins only into chains. The Monte Carlo's figure then rests on what little holds the order together, and on the shape of the sample that was simulated, so it isn't given as a value. Whether and where the real crystal orders would also depend on quantum fluctuations and on the anisotropy, which is left out. The Curie–Weiss temperature is −213 K for these classical spins.", "Magnons, by UppASD's linear spin-wave theory without anisotropy: their band is 37 meV wide, and long waves travel at 25 km/s in the fastest direction. The long waves' speed in the slowest direction couldn't be settled.", "The remaining notes are on the crystal's structure and ground state.", "The magnetic order is undecided, since the states that were compared may fill their orbitals differently.", "An earlier run with moments ended about 13 meV per atom below the ground state that is given, in a state of the electrons that the final runs didn't find again. So the crystal's energy is probably too high by about that, and the differences between its magnetic orders are in doubt.", "In its magnetic order, a distortion strains the crystal by up to 0.9% and shifts atoms by up to 0.02 Å, which is averaged out in the structure that is given."]}, "run_times": {"this_property": ["r²SCAN+rVV10 single point, 6 runs (20 atoms, 12 k-points, spin-polarised): 55 s to 3.2 min each on 16 vCPUs, summing to 12 min.", "r²SCAN+rVV10 single point, 6 runs (spin-polarised): from 2.5 min (10 atoms, 24 k-points) to 6.2 min (20 atoms, 12 k-points) on 4 vCPUs (Intel Xeon), summing to 29 min.", "UppASD, classical Heisenberg Monte Carlo temperature scan with the model's ground state and spin waves (4 spins and 4 couplings per cell, supercells of some thousands of spins): 28 s on 16 vCPUs (AMD EPYC).", "Together these used 5.3 vCPU-hours."]}}